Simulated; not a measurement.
{"film": "amorphous In–Ga–Zn oxide (In:Ga:Zn = 2:1:1)", "defect": "an oxygen vacancy", "series": "Oxygen vacancies in amorphous In–Ga–Zn oxide (In:Ga:Zn = 2:1:1), from site to site", "method": "Plane-wave PAW DFT in our DFT code, at the one k-point (¼, ¼, ¼) and at the film's own fixed lattice. r²SCAN found the structures, with the middle of a smooth cutoff at 330 eV in the searches and then at 540 eV. HSE06, DD-PBE0 and HISS are single points at those structures, at 510 eV. DD-PBE0 has 1/ε∞ = 0.267 of exact exchange, by the film's calculated ε∞, and HISS is a double range-separated hybrid. An even number of electrons was relaxed without spin, and then tested for a lower magnetic state in r²SCAN, but in the hybrids only at saddles with a narrow gap. \"HSE06, relaxed\" is no single point, but has each structure converged again in HSE06. At each charge DFT relaxed starting structures about the site, and for a full shell that stayed there a learned potential proposed more. The lowest form at the site was taken, which needn't be the lowest in the cell. Where hops were searched, it then settled, step by step, into any lower minimum that it reaches with its electrons kept, either over less than 0.2 eV or, if that minimum is no hop away, by a way no higher than its lowest hop. Values are for the settled form unless they say otherwise. A vacancy lies at that O site of the perfect film which is left over when all O are matched to those by the least movement, so it can move while trapped electrons stay on some of the same metals. An ionised one often settles at another site, and its main level then includes that move. Annealing, which wasn't done, would let an ionised one find lower sites and the glass close up further about it, and so raise its levels. A formation energy has the Fermi level at the conduction edge, counts O from ½O₂ and H from ½H₂ at rest, and has Kumagai and Oba's correction for a charge's images. A level (q/q′) is the Fermi level at which those charges tie. Levels are counted from the same method's conduction edge in the perfect cell, with its atoms at rest, so a negative one is in the gap and a positive one in the band. That edge is at Γ, from a 2×2×2 mesh. Electrons that spread over more than a quarter of the atoms are the band's, and give no value. Atoms' shares and charges, lengths and harmonic wavenumbers are r²SCAN's. A free energy adds the ideal gas and three modes for each atom that comes or goes, and no other change in the film's vibrations or edges. To see whether the glass itself had relaxed, each full shell's form was undone, with any missing O put back in the best of up to 25 holes. A form one hop away wasn't, and may include such a gain. It's the end of one of the lowest few hops, and others may end lower. In, Ga and Zn count as bonded to O within 2.65, 2.35 and 2.5 Å, and to H within 2.45, 2.2 and 2.25. A bond to O is broken or made if it passes that by 0.15 Å on both sides. Coordinates are in Å from the O, the vacant site, the H or the middle of two H.", "film's_making": "The film is modelled by 8 cubic, periodic and stoichiometric cells of 171 atoms, with no surface and no hydrogen of their own. A learned potential cooled each from a melt, at 10 K/ps from 1,900 to 700 K, at no pressure. r²SCAN relaxed the cells to zero pressure, though a cube keeps a shear stress of about 1 GPa, and aged them: it put a vacancy (neutral, and +2) or a proton at each O, or a hydride beside each metal atom, relaxed, undid that and relaxed again, and kept any form that was over 0.04 eV lower with no O–O or metal–metal bond. A wider search can still find lower ones. A sputtered or ALD film isn't made so, and its structure may differ.", "known_errors": "At 34 sites r²SCAN's search was repeated with twice the effort and another seed. Of their 60 forms, 49 kept their energy within 0.05 eV. Seven came out lower, by up to 0.4 eV (about 30% of r²SCAN's gap), and four higher, by up to 0.75. Forms in five compositions were relaxed again in cells eight times as large, in r²SCAN at the lower cutoff and with no new search. Some bare vacancies then gave their electrons to the band, and fell by 0.4 to 1.5 eV (30% of r²SCAN's gap or more), so the small cell can hold forms that a film wouldn't. They were all three neutral ones whose filled level lay within 0.3 eV of the conduction edge, three of 13 from there to 0.7, and seven of nine at +1 within 0.6, but none of 13 deeper forms. With electrons kept at the defect, 39 levels moved by 0.05 eV (root mean square; 4% of that gap), and 81 formation energies by 0.06, but 20 others, in which more than five atoms move over 0.5 Å, by 0.18 (15%). At the same structures, 16 r²SCAN levels differed in VASP by 0.04 eV, and 40 formation energies by 0.07 (root mean squares; 3 and 5% of the gap). From each method's conduction edge, 29 levels lay on average 0.57 eV higher in r²SCAN than in the RPA with G₀W₀'s edge, and 0.40 higher in HSE06 (19 and 14% of G₀W₀'s gap). DD-PBE0's and HISS's differed from the RPA's by 2 and 5% of it (root mean squares), though their gaps are 17% wider. Where the ionised vacancy barely stays at its site, how far it settles depends on the search. ", "lab_check": "We found no measured thermodynamic level or formation energy of this defect in an amorphous film, so those and their trends with composition are unchecked. In crystalline ZnO, each method makes the vacancy deep, with no stable +1 charge, as is observed. Its filled level's depth there was 32% (1.0 eV) less than its absorption peak's energy in HSE06, which misses our bar of 0.8 eV, and 9 to 11% less in DD-PBE0 and HISS. With no bar set, 53 neutral vacancies' filled levels in amorphous InGaZnO₄ were compared with the mean optical depths of states in two sorts of transistor, which were put down to vacancies only by comparison with DFT. On average HSE06's were 17 and 31% too shallow, DD-PBE0's 36 and 13% too deep, and HISS's within 15%. HSE06's gap of amorphous InGaZnO₄ is 21% under measured ones, and DD-PBE0's and HISS's are 8 to 9% over.", "cell": {"atoms": "In36 Ga18 Zn18 O99", "side_Å": 13.01, "film's_density_g/cm³": 6.1}, "site": "cell 2, site 155 (In2GaZn), an O that was chosen at random, apart from its cell's others", "that_O_in_the_perfect_film": {"its_metals_(and_how_many_O_each_has)": "Ga at 1.91 Å (4 O), Zn at 2.09 Å (5 O), In at 2.16 Å (6 O), In at 2.17 Å (6 O)", "Bader_charge_e": -1.31, "electron's_potential_energy_over_the_mean_at_O_eV": -0.03, "atoms_within_3.5_Å_xyz": "O 0.00 0.00 0.00; Ga 1.00 -0.26 -1.61; Zn -0.79 -1.93 0.16; In -1.91 0.89 -0.51; In 0.07 0.56 2.10; O 0.53 -2.11 -1.50; O -1.32 2.09 1.25; O -1.70 -0.34 -2.24; O -2.65 -1.02 0.20; O 2.57 0.61 -1.08; O 1.97 -0.47 2.10; Zn 2.75 0.86 0.80; O -0.56 -1.53 2.55; O 1.55 2.25 1.65; O 0.55 0.53 -3.23; O -0.09 3.12 -1.43"}, "cell's_gap_eV": {"r²SCAN": 1.25, "HSE06": 2.3, "DD-PBE0": 3.16, "HISS": 3.23, "HSE06, relaxed": 2.42}, "calculated_static_permittivity_in_the_correction": 13.8, "charges": [{"charge": "+2", "starting_structures": "28, of which 4 went to another place or bonding", "has_settled_at_another_O_site": {"its_metals_(and_how_many_O_each_has)": "Zn at 1.94 Å (4 O), Zn at 2.07 Å (5 O), In at 2.17 Å (6 O), In at 2.25 Å (6 O)", "Bader_charge_e": -1.31, "electron's_potential_energy_over_the_mean_at_O_eV": 0.64}, "from_the_chosen_site_Å": 2.84, "film's_change": {"furthest_move": "O by 2.88 Å", "move_over_0.5_Å": "3 O, 1 Zn and 1 In", "bonds_broken": "1 In–O and 3 Zn–O", "bonds_made": "2 In–O, 2 Ga–O and 1 Zn–O"}, "atoms_within_3.5_Å_xyz": "O -0.70 1.65 0.34; Zn -1.53 0.47 1.54; Zn 2.20 -0.93 0.07; In -0.89 -0.30 -2.29; O 0.97 -2.24 0.57; O 0.88 0.70 -2.33; In 1.17 2.20 -0.91; O -1.98 -1.68 -1.00; Ga -0.50 -2.77 -0.45; O 2.71 0.94 -0.18; O 0.35 -2.06 -2.05; O -0.66 -0.20 3.09; In 0.32 -1.94 2.50; O 2.11 -0.58 2.33", "of_which_the_images'_correction_in_r²SCAN_eV": 0.4}, {"charge": "+1", "starting_structures": "3, of which 3 gave electrons to the conduction band", "no_form": "r²SCAN found none here, and the hybrids weren't tried."}, {"charge": "0", "starting_structures": "39, of which 20 gave electrons to the conduction band", "trapped_electrons": {"of_the_highest_filled_level": "Ga with 3 O has 18% (and gains 0.59 e), In with 5 O has 11% (and gains 0.40 e), In with 5 O has 6% (and gains 0.19 e)", "closest_of_those_metals": "Ga–In at 2.80 Å, against 3.31 in the perfect film"}, "film's_change": {"furthest_move": "Ga by 0.38 Å"}, "atoms_within_3.5_Å_xyz": "Ga 0.77 0.02 -1.47; In -1.73 0.88 -0.54; In 0.08 0.60 2.12; Zn -0.78 -2.06 0.28; O 0.48 -1.93 -1.30; O -2.51 -1.01 0.21; O -1.26 2.10 1.25; O 2.44 0.76 -1.04; O 1.96 -0.41 2.02; O -1.67 -0.41 -2.28; O -0.53 -1.56 2.40; Zn 2.82 0.94 0.81; O 1.56 2.31 1.65; O 0.53 0.57 -3.26; O -0.08 3.15 -1.47", "trapped_electrons'_Kohn–Sham_level_eV": {"r²SCAN": -0.3, "HSE06": -0.75, "DD-PBE0": -1.5, "HISS": -1.15, "HSE06, relaxed": -0.93}}], "notes": ["At charge 0, in r²SCAN, the highest filled level lies over the conduction edge or within 0.3 eV of it, so in a larger cell the band may take its electrons.", "At charge 0, r²SCAN's search found a way under 0.2 eV high on which it gives electrons to the conduction band."], "note_on_the_runs": "A run of rough relaxations has up to four, with the time of all and the steps of the longest.", "run_times": ["rough r²SCAN relaxations of a search, in our DFT code, 30 runs (170 to 171 atoms): 37 to 694 s each on 8 vCPUs (AMD EPYC, Intel Xeon).", "relaxations with a learned potential, and not DFT, 2 runs (170 atoms): 7 to 8 s each on one shared H100.", "r²SCAN relaxation and single point, in our DFT code, 5 runs (170 to 171 atoms): 246 to 267 s each on 8 vCPUs (AMD EPYC).", "single points in HSE06, DD-PBE0, HISS, with the search for lower states, in our DFT code (170 atoms): 47 s on one H200.", "HSE06 relaxation and single point, in our DFT code, 4 runs (170 to 171 atoms): 21 to 26 s each on one H200.", "single points in HSE06, DD-PBE0, HISS, with the search for lower states, in our DFT code, 3 runs (170 to 171 atoms): 49 to 58 s each on one H100.", "the molecule O₂ in each method, in our DFT code (2 atoms): 291 s on 8 vCPUs (AMD EPYC).", "r²SCAN force constants by finite differences, in our DFT code (171 atoms): 266 s on 8 vCPUs (AMD EPYC).", "single points in r²SCAN, HSE06, DD-PBE0, HISS, with the search for lower states, in our DFT code (171 atoms): 126 s on one H200.", "single points in HSE06, with the search for lower states, in our DFT code (171 atoms): 46 s on one H200."]}